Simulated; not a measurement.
{"formula": "GdNbO4", "space_group": "P2/c", "property": "band gap and magnetic moments under pressure", "method": {"name": "r²SCAN, from cells of slightly less and more volume with the shape and atoms relaxed, at 0 K", "program": "dft", "known_error": "In our tests of r²SCAN on nine mostly stiff crystals without moments, the gap's dE/d ln V was on average 1.0 eV from the measured one and its dE/dP 7 meV per GPa, though a soft crystal's error per GPa can be many times that, and those tests say nothing of a magnet's slopes."}, "notes": ["The remaining notes are on the crystal's structure and ground state.", "In a wide-gap oxide of Ti, V, Nb, Ta, Mo or W, the gap in r²SCAN is typically 0 to 15% below the measured edge of absorption, by our tests.", "r²SCAN can choose the wrong magnetic order, or give one to a crystal that really has none."], "caution": "Some of these results are doubtful; see the notes after them.", "structure": {"cell": {"a": 5.154, "b": 5.495, "c": 5.363, "beta": 95.86}, "sites": [["Gd", "2e", 0, 0.2404, 0.25], ["Nb", "2f", 0.5, 0.6999, 0.25], ["O", "4g", 0.2555, 0.0836, 0.5995], ["O", "4g", 0.2668, 0.4397, 0.9811]], "relaxed_in": "r²SCAN", "starting_structure": "a calculated one from the Alexandria database"}, "values": {"gap_slope_with_pressure_meV_per_GPa": 5.9, "gap_slope_with_log_volume_eV": -0.93, "least_direct_gap_slope_with_log_volume_eV": -1.39, "log_moment_slope_with_log_volume": 0.02, "hydrostatic_bulk_modulus_GPa": 157}, "measured": ["Measured on GdNbO4 (C2/c): bulk modulus 164 GPa (powder, high-pressure X-ray diffraction)."], "ground_state": {"method": "r²SCAN", "program": "dft", "energy_above_hull_meV_per_atom": 0, "band_gap_eV": 3.86, "magnetic_order": "antiferromagnetic"}, "notes_on_the_results": {"notes": ["With 2% less and more volume (steps of 0.02 in ln V), and the shape and atoms relaxed, in the same magnetic order, the pressure changes by +3.29 and −2.99 GPa, which is a bulk modulus of 157 GPa. Each 1% of volume changes a by 0.24%, b by 0.50% and c by 0.27%, and the angles too.", "The r²SCAN gap changes by +21 meV when squeezed and by −16 meV when stretched, so dE/d ln V is −0.93 eV and dE/dP is 5.9 meV per GPa.", "The least direct gap changes by +29 meV when squeezed and by −27 meV when stretched, so its dE/d ln V is −1.39 eV and its dE/dP is 8.9 meV per GPa.", "The integral of the spin density's size, which is 1.18 μB per atom, changes by −0.04% when squeezed and by +0.04% when stretched, so d ln m/d ln V is 0.02.", "A slope of under 1 eV in the volume is within the method's error, so even its sign is unsure."]}, "run_times": {"this_property": ["r²SCAN relaxation in a fixed cell, 9 runs (12 atoms, 280 k-points, spin-polarised): from 27 s (1 step) to 74 s (6 steps) on 16 vCPUs (AMD EPYC), summing to 7.5 min.", "r²SCAN single point with band energies, 3 runs (12 atoms, 280 k-points, bands at 82 k-points, spin-polarised): 23 to 26 s each on 16 vCPUs (AMD EPYC), summing to 73 s.", "Together these used 2.3 vCPU-hours."]}}